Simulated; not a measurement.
{"formula": "Hf3Ti2Zn", "space_group": "Cmmm", "property": "relaxed structure and formation energy", "method": {"name": "r²SCAN", "program": "dft", "known_error": "On alloys and other crystals with few anions or none in our tests, it missed measured formation enthalpies by 0.05 eV per atom and volumes by 1.5% on average. Its competing phases and elements may have used any of our builds. Put on one zero, their energies agreed within 0.13 meV per atom in nine of ten, but about one magnetic run in fifty ended in another state."}, "notes": ["The values with spin–orbit coupling rest on a further run, with no atom moved and the spins started along c. All the others leave it out.", "The hull is built from a list of measured and predicted phases of these elements, in the same method. Most of those were relaxed by a learned potential and then loosely by DFT, which in a few left the potential's cell as it was.", "In our tests the cohesive energies of 22 transition metals missed by 0.4 eV per atom on average, and a compound carries its elements' errors in proportion.", "The states at the Fermi level are averaged over about 0.1 eV.", "A label such as Hf1 counts that element's sites, in the structure's order.", "The formation energy is relative to hcp Hf, ω-Ti (lower in r²SCAN than its usual form) and hcp Zn.", "Our list of phases has no other structure of this formula, so none was compared.", "r²SCAN can give a metal moments that are too large, or that the real one lacks, and can choose the wrong order."], "structure": {"cell": {"a": 4.469, "b": 13.281, "c": 3.893}, "sites": [["Hf", "2a", 0, 0, 0], ["Hf", "4i", 0, 0.3366, 0], ["Ti", "4j", 0, 0.1705, 0.5], ["Zn", "2c", 0.5, 0, 0.5]], "relaxed_in": "r²SCAN", "before_relaxation": {"source": "a calculated one from the Alexandria database", "space_group": "Cmmm", "cell": {"a": 4.339, "b": 12.946, "c": 4.111}, "sites": [["Hf", "2a", 0, 0, 0], ["Hf", "4i", 0, 0.3358, 0], ["Ti", "4j", 0, 0.1696, 0.5], ["Zn", "2c", 0.5, 0, 0.5]]}}, "values": {"formation_energy_eV_per_atom": -0.021, "energy_above_hull_meV_per_atom": 89, "cohesive_energy_eV_per_atom": 5.01, "band_gap_eV": 0.0, "states_at_fermi_level_per_eV_per_atom": 0.91, "unenhanced_sommerfeld_coefficient_mJ_per_K2_per_mol_of_atoms": 2.14, "density_g_per_cm3": 10.01, "volume_Å3_per_atom": 19.25, "magnetic_order": "antiferromagnetic", "kind_of_order_is_decided_in_this_method": true, "net_moment_μB_per_formula_unit": 0.0, "formation_energy_with_spin_orbit_eV_per_atom": -0.024, "band_gap_with_spin_orbit_eV": 0.0, "states_at_fermi_level_with_spin_orbit_per_eV_per_atom": 0.94, "dimensions_of_bonding": 3, "is_polar": false, "nearest_neighbours_Å": {"Hf–Zn": 2.92, "Hf–Ti": 2.94}, "neighbours": {"Hf1": "4 Zn at 2.96 Å, 4 Ti at 2.99 Å and 4 Hf at 3.11 Å [cuboctahedron]", "Hf2": "2 Zn at 2.92 Å, 6 Ti (2 at 2.94 and 4 at 2.96 Å) and 4 Hf (2 at 3.11 and 2 at 3.21 Å) [cuboctahedron]", "Ti": "8 Hf (2 at 2.94, 4 at 2.96 and 2 at 2.99 Å), 2 Ti at 3.07 Å and 2 Zn at 3.18 Å [cuboctahedron]", "Zn": "8 Hf (4 at 2.92 and 4 at 2.96 Å) and 4 Ti at 3.18 Å [cuboctahedron]"}, "shortest_distances_of_other_pairs_Å": {"Zn–Zn": 3.89}, "lowest_mixture_of_other_formulas": [{"formula": "HfTi2", "space_group": "P6/mmm", "share_of_atoms": 0.5, "formation_energy_eV_per_atom": -0.017, "structure_is_from": "OQMD"}, {"formula": "Hf2Zn", "space_group": "I4/mmm", "share_of_atoms": 0.5, "formation_energy_eV_per_atom": -0.202, "structure_is_from": "the Materials Project"}], "energy_above_that_mixture_meV_per_atom": 89}, "notes_on_the_results": {"notes": ["DFT reaches this structure both by itself and after a learned potential has taken the relaxation's first steps. No distortion of lower symmetry was looked for, except any that an order of spins or orbitals brings, so the crystal may be unstable against one."]}, "run_times": {"relaxation_and_ground_state": ["The learned potential PET-MAD, first guess at the structure, which DFT may not use (6 atoms): 13 s on 4 vCPUs (AMD EPYC).", "r²SCAN single point, 26 runs: from 9 s (6 atoms, 270 k-points, light settings) to 67 s (12 atoms, 144 k-points, spin-polarised, light settings) on 4 vCPUs (Intel Xeon), summing to 12 min.", "r²SCAN single point (12 atoms, 384 k-points, spin-polarised): 57 s on 16 vCPUs (Intel Xeon).", "r²SCAN relaxation, 3 runs (6 atoms): from 12 s (144 k-points, 4 steps) to 46 s (336 k-points, 10 steps) on 4 vCPUs (Intel Xeon), summing to 74 s.", "r²SCAN relaxation, 3 runs (spin-polarised): from 26 s (6 atoms, 336 k-points, 8 steps) to 88 s (12 atoms, 189 k-points, 7 steps) on 16 vCPUs (Intel Xeon), summing to 2.4 min.", "r²SCAN single point with band energies (12 atoms, 384 k-points, bands at 176 k-points, spin-polarised): 1.7 min on 16 vCPUs (Intel Xeon).", "r²SCAN single point with density of states (12 atoms, 135 k-points, 1,080-point k-mesh for the density of states, spin-polarised): 30 s on 16 vCPUs (Intel Xeon).", "r²SCAN+SOC single point with density of states (12 atoms, 135 k-points, 1,080-point k-mesh for the density of states): 2.4 min on 16 vCPUs (Intel Xeon).", "Together these used 3.0 vCPU-hours."]}}